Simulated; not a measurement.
{"material": "amorphous SiO₂/largely crystalline HfO₂ with an oxide layer of 50% La and 50% Tm", "family": "dipole layers between amorphous silica and largely crystalline hafnia", "design": {"dopant": "La", "codopant": "Tm", "share": 50}, "added_cations_1e14_per_cm2": {"La": 3.63, "Tm": 3.63}, "method": "Learned potentials made this structure. NEP89 quenched the two films, and PET-MAD relaxed them, and then, with every mass set to 25 u, melted the middle of the stack at 5000 K, held it at 3200 K for 4.5 ps, cooled it to 1400 K in 9 ps and then to 100 K, and relaxed it. r²SCAN in our DFT code at 500 eV (PAW, Γ point, dipole correction) then relaxed it for up to 12 steps, towards 0.12 eV/Å. Atoms tagged 0 stayed where the potentials put them, and those tagged 2 moved as one body. The undoped stacks' and crystalline oxides' values were calculated beforehand in our DFT code, with the same PAW files. A threshold shift is the vacuum step of a blank, which is the same stack with a layer of HfO₂, less this stack's. The learned potential is poor for open 4f shells, so it melted Lu in place of Tm, and only the DFT relaxation tells the two apart. There Tm is trivalent, with its 4f electrons held in the core, so their levels are left out of the gap.", "check_against_measurements": "This method missed its check: for six elements, differences between mean shifts were 0.32 V off, where 0.25 was allowed and predicting no change gives 0.44. That supports a large change's direction, and not its size. The other quantities are unchecked. No measured shift was compared for Tm.", "limits": "There is no silicon channel, gate metal or fixed charge, and the layer was put at the interface by hand. The potentials have no explicit long-range electrostatics. PET-MAD's energies favour large dipoles more than r²SCAN's do, so it probably exaggerates differences between layers. The slab's free faces can set its gap. The melt's height is fixed by an assumed volume for each oxide, which the added thickness mostly repeats.", "note": "This is one small glass. Its step scatters from glass to glass by 0.6 to 1.2 V, depending on the layer, so only the mean of many is a prediction. A state's shares are as our DFT code divides it among the atoms, and another division would give other shares.", "caution": "Some of these results are doubtful; see the notes after them.", "zero_of_the_shifts": "The blank only adds HfO₂ to HfO₂, which should shift nothing, yet its vacuum step lies 0.26 ± 0.05 V from that of the stack with no layer, for an unknown cause. So the zero of these shifts is unsure by about that much, and those from the blank were mostly more negative than the measured ones.", "threshold_shift_of_all_cells_V": {"mean": -0.441, "standard_error": 0.075, "cells": 128, "mean_from_the_stack_with_no_layer": -0.177}, "r2SCAN": {"vacuum_step_hafnia_less_silica_eV": -1.383, "slab_gap_eV": 4.121, "highest_filled_state_shares": {"O": 0.95, "Si": 0.0, "Hf": 0.05, "La": 0.0, "Tm": 0.0}, "lowest_empty_state_shares": {"O": 0.22, "Si": 0.0, "Hf": 0.12, "La": 0.67, "Tm": 0.0}, "threshold_shift_V": -0.161, "largest_force_left_eV_per_angstrom": 0.107, "dopants": {"La": {"effective_coordination_number": 6.09, "oxygen_bond_angstrom": 2.502, "share_of_its_oxygens_on_Si": 0.27, "share_of_its_oxygens_on_Hf": 0.85}, "Tm": {"effective_coordination_number": 5.04, "oxygen_bond_angstrom": 2.201, "share_of_its_oxygens_on_Si": 0.62, "share_of_its_oxygens_on_Hf": 0.44}}, "Si_O_Si_bridges": 40, "oxygens_on_one_Si": 16, "O_O_bonds": 0}, "structure_from_the_learned_potentials": {"cell_angstrom": [10.5, 10.5, 29.0], "elements": "O Si Si Si O O O Si O O O O O O O Si O O Si Si O O Si O O Si O O Si O Si O Si O Si O O O Si O O O O O Si Si O O O Si O O O O Si O O Si O O O O O Si O Si O Si Si Si O O O O O Hf O Hf O O Hf Hf Hf Hf Hf O O O Hf O O O O Hf O Hf O O O O O O O O O O O O O Hf O Hf Hf O Hf Hf O O O O Hf Hf O O O Hf O O Hf O Hf Hf Hf O O O Hf O O O O Hf O O O O O O O O O La O Tm La La La Tm O O O Tm O Tm", "tags": "11101010011010101100010010001110100001111110111101101010100001010011101011112111111121212122222122121222122212212221111121112221112222112212212111111111111111111111", "positions_angstrom": [[4.518, 9.524, 9.895], [6.142, 9.796, 10.141], [3.77, 8.126, 10.344], [6.634, 8.382, 7.393], [8.037, 2.562, 11.876], [3.826, 2.789, 8.708], [6.798, 0.83, 10.197], [9.465, 2.589, 8.16], [0.504, 2.255, 7.697], [6.677, 8.969, 15.269], [2.346, 8.0, 9.488], [0.215, 10.23, 7.654], [6.516, 9.124, 11.525], [9.564, 5.928, 5.973], [3.837, 8.571, 14.926], [0.152, 10.073, 6.019], [10.185, 4.262, 11.43], [9.205, 0.245, 11.226], [8.408, 1.641, 5.724], [4.251, 2.934, 7.168], [5.741, 6.997, 7.394], [2.583, 1.442, 13.692], [5.97, 5.375, 7.315], [7.142, 5.053, 6.252], [7.014, 5.759, 11.019], [5.689, 0.572, 5.986], [8.088, 7.968, 6.849], [10.138, 7.206, 8.284], [0.179, 10.134, 10.904], [2.036, 5.252, 12.583], [5.721, 5.477, 10.106], [8.391, 1.663, 7.358], [3.626, 3.194, 10.276], [6.766, 9.087, 8.835], [2.854, 0.858, 6.031], [1.548, 0.157, 5.359], [4.211, 0.313, 5.316], [1.074, 0.61, 9.897], [0.737, 7.503, 9.507], [6.403, 0.899, 16.861], [4.706, 4.357, 10.764], [8.109, 7.456, 12.892], [2.12, 3.778, 10.423], [4.683, 4.481, 6.869], [9.104, 3.652, 12.461], [7.074, 7.594, 16.098], [8.467, 6.906, 15.609], [9.136, 2.249, 9.671], [3.076, 2.492, 6.106], [9.977, 2.64, 15.088], [0.869, 6.138, 10.33], [6.43, 4.784, 8.751], [10.434, 8.682, 10.25], [9.149, 4.119, 7.764], [7.32, 6.101, 12.582], [2.651, 0.53, 7.642], [4.748, 6.805, 10.015], [9.586, 7.378, 6.75], [9.504, 0.503, 5.325], [8.792, 3.213, 5.325], [6.974, 1.133, 5.135], [3.891, 1.976, 11.338], [6.045, 9.573, 6.48], [4.016, 1.777, 12.971], [5.433, 1.809, 7.022], [8.686, 4.574, 6.27], [0.802, 9.784, 12.355], [8.218, 1.429, 10.721], [1.198, 4.858, 11.26], [1.196, 0.878, 8.275], [10.098, 2.935, 13.51], [10.424, 8.464, 5.853], [8.35, 2.394, 20.297], [8.191, 4.826, 13.142], [1.474, 2.538, 20.185], [8.061, 10.29, 17.294], [10.049, 1.209, 22.05], [4.714, 5.4, 17.278], [6.015, 6.125, 18.762], [0.636, 6.753, 15.509], [2.981, 1.711, 18.925], [10.027, 8.189, 19.541], [10.163, 2.292, 19.188], [6.321, 8.19, 19.346], [6.549, 4.988, 23.438], [1.372, 7.578, 20.149], [4.8, 8.94, 23.803], [4.719, 1.847, 20.126], [4.8, 7.572, 22.332], [8.081, 4.648, 17.177], [3.044, 3.738, 21.852], [6.548, 6.456, 22.044], [10.052, 3.737, 21.855], [10.048, 4.987, 23.441], [3.046, 1.208, 22.047], [9.752, 5.633, 16.614], [4.796, 3.691, 23.803], [1.301, 8.937, 23.804], [6.468, 3.21, 18.655], [10.048, 6.456, 22.048], [4.64, 7.709, 20.283], [1.301, 3.69, 23.815], [1.298, 0.88, 23.865], [8.298, 0.883, 23.864], [1.95, 8.858, 17.499], [8.295, 6.135, 23.862], [6.556, 3.736, 21.855], [4.8, 0.881, 23.857], [5.296, 3.76, 16.257], [4.799, 2.322, 22.331], [6.556, 8.985, 21.849], [0.707, 10.345, 16.701], [1.298, 7.572, 22.33], [1.297, 6.133, 23.862], [8.299, 7.574, 22.33], [2.423, 7.471, 16.028], [10.258, 4.169, 18.804], [8.646, 1.632, 17.91], [3.098, 6.622, 17.936], [9.918, 9.786, 18.414], [10.049, 10.234, 23.435], [3.08, 8.564, 19.266], [1.403, 9.247, 15.06], [7.464, 8.25, 17.57], [3.05, 6.457, 22.048], [6.551, 10.237, 23.434], [10.051, 8.986, 21.848], [8.213, 7.512, 20.17], [6.621, 1.522, 19.68], [3.44, 1.14, 16.941], [1.298, 2.324, 22.339], [8.301, 2.326, 22.337], [3.048, 10.233, 23.434], [8.304, 3.691, 23.814], [3.341, 5.602, 15.486], [8.413, 2.42, 15.351], [3.048, 4.986, 23.439], [6.552, 1.208, 22.044], [7.129, 10.141, 19.25], [4.8, 6.134, 23.865], [8.302, 8.94, 23.805], [7.041, 2.938, 16.709], [3.048, 8.985, 21.847], [4.771, 0.347, 13.372], [10.074, 6.704, 18.267], [4.364, 3.211, 13.67], [3.629, 8.254, 11.996], [0.146, 3.941, 15.871], [1.041, 1.487, 17.945], [2.682, 10.41, 19.559], [5.806, 6.349, 13.208], [9.845, 8.355, 14.039], [5.799, 6.644, 16.154], [3.96, 5.264, 13.43], [2.636, 2.954, 15.664], [7.792, 4.921, 19.575], [1.903, 4.996, 19.655], [5.647, 8.608, 13.259], [4.814, 9.002, 18.103], [3.177, 3.824, 18.176], [0.547, 1.472, 15.433], [2.633, 9.8, 13.389], [9.406, 9.834, 15.885], [4.785, 10.091, 16.285]]}, "structure_after_r2SCAN": {"cell_angstrom": [10.5, 10.5, 29.0], "elements": "O Si Si Si O O O Si O O O O O O O Si O O Si Si O O Si O O Si O O Si O Si O Si O Si O O O Si O O O O O Si Si O O O Si O O O O Si O O Si O O O O O Si O Si O Si Si Si O O O O O Hf O Hf O O Hf Hf Hf Hf Hf O O O Hf O O O O Hf O Hf O O O O O O O O O O O O O Hf O Hf Hf O Hf Hf O O O O Hf Hf O O O Hf O O Hf O Hf Hf Hf O O O Hf O O O O Hf O O O O O O O O O La O Tm La La La Tm O O O Tm O Tm", "tags": "11101010011010101100010010001110100001111110111101101010100001010011101011112111111121212122222122121222122212212221111121112221112222112212212111111111111111111111", "positions_angstrom": [[4.472, 9.525, 9.753], [6.07, 9.861, 10.064], [3.735, 8.137, 10.243], [6.634, 8.382, 7.393], [7.916, 2.621, 11.782], [3.826, 2.789, 8.708], [6.724, 0.897, 10.07], [9.465, 2.589, 8.16], [0.504, 2.255, 7.697], [6.489, 8.891, 15.356], [2.314, 8.014, 9.395], [0.215, 10.23, 7.654], [6.375, 9.288, 11.504], [9.564, 5.928, 5.973], [3.66, 8.383, 14.834], [0.152, 10.073, 6.019], [10.127, 4.279, 11.366], [9.091, 0.246, 11.142], [8.408, 1.641, 5.724], [4.251, 2.934, 7.168], [5.741, 6.997, 7.394], [2.412, 1.334, 13.543], [5.97, 5.375, 7.315], [7.142, 5.053, 6.252], [6.958, 5.776, 10.986], [5.689, 0.572, 5.986], [8.088, 7.968, 6.849], [10.138, 7.206, 8.284], [0.077, 10.134, 10.871], [1.956, 5.192, 12.565], [5.667, 5.469, 10.083], [8.391, 1.663, 7.358], [3.6, 3.166, 10.271], [6.766, 9.087, 8.835], [2.854, 0.858, 6.031], [1.548, 0.157, 5.359], [4.211, 0.313, 5.316], [1.03, 0.596, 9.898], [0.728, 7.505, 9.485], [6.094, 0.749, 17.035], [4.665, 4.342, 10.758], [7.782, 7.547, 12.872], [2.086, 3.738, 10.405], [4.683, 4.481, 6.869], [9.022, 3.671, 12.371], [6.854, 7.407, 16.043], [8.221, 6.745, 15.457], [9.131, 2.272, 9.667], [3.076, 2.492, 6.106], [9.737, 2.462, 14.96], [0.899, 6.146, 10.318], [6.43, 4.784, 8.751], [10.398, 8.665, 10.231], [9.149, 4.119, 7.764], [7.188, 6.093, 12.557], [2.651, 0.53, 7.642], [4.694, 6.792, 9.954], [9.586, 7.378, 6.75], [9.504, 0.503, 5.325], [8.792, 3.213, 5.325], [6.974, 1.133, 5.135], [3.864, 1.913, 11.293], [6.045, 9.573, 6.48], [3.888, 1.666, 12.926], [5.433, 1.809, 7.022], [8.686, 4.574, 6.27], [0.64, 9.757, 12.338], [8.134, 1.464, 10.65], [1.156, 4.829, 11.215], [1.196, 0.878, 8.275], [9.953, 2.879, 13.415], [10.424, 8.464, 5.853], [8.047, 2.068, 20.123], [8.177, 4.895, 13.088], [1.186, 2.268, 20.043], [7.813, 10.036, 17.166], [9.762, 0.907, 21.884], [4.474, 5.217, 17.189], [5.782, 5.91, 18.642], [0.411, 6.58, 15.373], [2.689, 1.488, 18.794], [9.75, 7.96, 19.382], [9.863, 2.022, 19.059], [6.083, 7.968, 19.266], [6.262, 4.686, 23.272], [1.09, 7.34, 19.998], [4.513, 8.638, 23.637], [4.451, 1.594, 19.946], [4.513, 7.27, 22.166], [7.842, 4.466, 17.009], [2.757, 3.435, 21.686], [6.261, 6.154, 21.878], [9.765, 3.435, 21.69], [9.761, 4.684, 23.275], [2.759, 0.906, 21.881], [9.496, 5.469, 16.449], [4.508, 3.388, 23.637], [1.014, 8.634, 23.638], [6.249, 3.046, 18.505], [9.76, 6.154, 21.882], [4.376, 7.437, 20.141], [1.013, 3.388, 23.649], [1.01, 0.577, 23.699], [8.011, 0.581, 23.698], [1.724, 8.666, 17.377], [8.008, 5.832, 23.696], [6.268, 3.433, 21.689], [4.512, 0.579, 23.691], [5.067, 3.594, 16.145], [4.512, 2.02, 22.166], [6.269, 8.683, 21.683], [0.493, 10.174, 16.59], [1.011, 7.269, 22.164], [1.01, 5.831, 23.696], [8.012, 7.271, 22.164], [2.197, 7.296, 15.914], [9.942, 3.91, 18.738], [8.442, 1.41, 17.681], [2.856, 6.445, 17.829], [9.684, 9.581, 18.284], [9.761, 9.931, 23.27], [2.822, 8.323, 19.168], [1.221, 9.077, 14.953], [7.308, 7.968, 17.525], [2.763, 6.155, 21.882], [6.264, 9.934, 23.268], [9.764, 8.684, 21.682], [7.971, 7.227, 20.035], [6.322, 1.27, 19.382], [3.127, 0.933, 16.797], [1.011, 2.022, 22.173], [8.013, 2.024, 22.171], [2.76, 9.931, 23.268], [8.017, 3.389, 23.648], [3.115, 5.42, 15.429], [8.156, 2.232, 15.154], [2.76, 4.683, 23.273], [6.265, 0.905, 21.879], [6.983, 9.872, 19.153], [4.513, 5.831, 23.699], [8.015, 8.638, 23.64], [6.819, 2.776, 16.56], [2.761, 8.683, 21.681], [4.624, 0.25, 13.41], [9.87, 6.454, 18.128], [4.214, 3.083, 13.645], [3.574, 8.275, 11.883], [-0.114, 3.741, 15.802], [0.78, 1.314, 17.794], [2.402, 10.183, 19.401], [5.671, 6.248, 13.16], [9.694, 8.242, 13.938], [5.563, 6.482, 16.05], [3.874, 5.138, 13.42], [2.374, 2.794, 15.548], [7.559, 4.68, 19.466], [1.574, 4.756, 19.503], [5.573, 8.56, 13.195], [4.599, 8.82, 18.039], [2.898, 3.618, 18.048], [0.29, 1.274, 15.271], [2.497, 9.674, 13.313], [9.204, 9.63, 15.769], [4.53, 9.911, 16.236]]}, "notes_on_the_results": {"known_limit": "Where our DFT code holds a lanthanide's 4f shell in the core, it uses pslibrary's PAW files with an added f projector. That projector was set by agreement with VASP, so a repeat in VASP isn't wholly independent. "}, "run_times": ["melt and quench of 2 cells with the learned potential PET-MAD, 64 runs (164 atoms): 2,121 to 5,505 s each on 4 vCPUs (AMD EPYC, Intel Xeon).", "r²SCAN relaxation in our DFT code, 128 runs (164 atoms): 119 to 1,366 s each on 16 vCPUs (AMD EPYC, Intel Xeon).", "HSE06 single point in our DFT code, 4 runs (164 atoms): 464 to 1,400 s each on 16 vCPUs (AMD EPYC, Intel Xeon)."]}